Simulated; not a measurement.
{"formula": "CuCdAlTe3", "space_group": "Cm", "property": "point defect", "of": {"defect": "In on Cd's site"}, "method": {"name": "DD-RSH-CAM supercell at one k-point, with the atoms held where r²SCAN+rVV10 left them after a search in PBEsol, and corrected for its size", "program": "VASP 6.6.1, with our DFT code for the band gap and the permittivities, and pydefect 0.10.1 for the correction", "known_error": "Seventeen donors' levels were 0.19 eV from measured ones on average, but the six deeper than 0.1 eV were 0.4 off and the worst 1.7."}, "notes": ["Charges from +1 to −1 were calculated, in a supercell of 48 atoms whose images lie 10.7 Å apart. There, at one mean-value k-point, away from Γ, VASP relaxed twelve defect structures with PBEsol, and then, with r²SCAN+rVV10, the best at each charge that the defect held. A relaxation stops, often at its first step in the second functional, once it is predicted to gain under 4 meV more in the first or 8 meV in the second, and that gain is counted. One that runs out of steps may have up to 50 meV left. The size correction (after Kumagai and Oba) uses a static permittivity of 10.5 to 10.7 by axis.", "VASP then ran DD-RSH-CAM on four of the defect's structures and on the perfect cell, with the atoms held. Those are the states that were stable in r²SCAN or might become so, and the hybrid hasn't tested any other charge. The valence-band top is the perfect cell's highest level, moved by r²SCAN's step from its k-point to the true top, and the gap of 1.9 eV is DD-RSH-CAM's by our DFT code. These values leave out spin–orbit coupling, which narrows the ground state's gap by 0.10 eV. DD-RSH-CAM's share of exact exchange falls from 100% at short range to 12% at long range, which is the inverse of the crystal's electronic permittivity, and is half way between at 0.4 Å. In our tests DD-RSH-CAM gives Cu₂O its measured gap, but makes those of CuCl, CuBr and CuI 0.5 to 0.8 eV too wide.", "Only the nearest neighbours are listed, so longer bonds may be left out.", "The remaining notes are on the crystal's structure and ground state.", "r²SCAN+rVV10 puts Cu's and Ag's filled d levels too high, so such a compound's gap is typically 0.6 to 1.1 eV too narrow, and can close."], "caution": "Some of these results are doubtful; see the notes after them.", "values": {"host_band_gap_eV": 1.89, "stable_charges": null, "transition_levels": [{"charges": "+1/-1", "above_valence_band_eV": null, "below_conduction_band_eV": null}]}, "structure": {"cell": {"a": 14.451, "b": 4.342, "c": 6.21, "beta": 115.33}, "sites": [["Cu", "2a", 0, 0, 0], ["Cd", "2a", 0.3326, 0, 0.3168], ["Al", "2a", 0.6598, 0, 0.6341], ["Te", "2a", 0.1513, 0, 0.8802], ["Te", "2a", 0.5046, 0, 0.2199], ["Te", "2a", 0.8347, 0, 0.606]], "relaxed_in": "r²SCAN+rVV10", "starting_structure": "a calculated one, made by putting other elements into a structure from the Materials Project or the Crystallography Open Database and relaxing it with the learned potential PET-OMat"}, "ground_state": {"method": "r²SCAN+rVV10", "program": "our DFT code", "energy_above_hull_meV_per_atom": 16, "magnetic_order": "none"}, "repeats": [{"of": "the study of a defect in DD-RSH-CAM", "report": ["Where the record gives no value, any figure that this repeat has for it isn't a value either.", "Our DFT code repeated one DD-RSH-CAM run for each charge that counts, on the structure that was picked from VASP's runs, with its own PAW files. Counting from the valence-band top, it has (+1/−1) unsettled at 1.58 eV (unsettled at 1.60 eV). VASP's values are in brackets. The gap, the step from the supercell's k-point to the true valence-band top and the permittivity weren't repeated. Our DFT code's orbitals weren't examined, so VASP's runs decide which states count.", "These further numbers aren't settled. A state at a charge of 0 isn't counted, since a carrier is bound less than in r²SCAN with its self-interaction taken out. If it is counted, then by our DFT code's own states, at +1, 0 and −1, the metastable (+1/0) lies 0.18 eV below the conduction-band bottom.", "The repeat doesn't remove any doubt that the notes give."], "run_times": {"this_calculation": ["Our DFT code, DD-RSH-CAM single point, 4 runs (48 atoms, 1 k-point): from 6.2 min (charged cell) to 14 min (spin-polarised) on 16 vCPUs (AMD EPYC), summing to 35 min.", "pydefect, finite-size charge corrections, 2 runs: 2 s each on 4 vCPUs (Intel Xeon).", "Our DFT code, r²SCAN+rVV10 single point with band energies (6 atoms, 135 k-points, bands at 26 k-points): 19 s on 4 vCPUs (AMD EPYC).", "Together these used 9.2 vCPU-hours."]}}], "notes_on_the_results": {"notes": ["As the Fermi level rises through the gap, the defect's charge seems to go from +1 to −1. (+1/−1) isn't settled: at a charge of 0, the study in r²SCAN, with self-interaction taken out, traps its electron, and the hybrid binds it less than that study does, and by under 0.6 eV if at all, on a structure from that study. Whatever that state's energy, the charges +1 and −1 cross 1.60 eV above the valence-band top and 0.29 eV below the conduction-band bottom, so the donor level is at least that deep. The charge of −1 may not be stable at all, since the state at a charge of 0 may lie lower.", "Counting from the valence-band top, the study from r²SCAN+rVV10's energies, in HSE06's gap of 1.5 eV, has (+1/0) at 1.18 eV; (0/−1) at 1.30 eV. That puts (+1/0) 0.33 eV and (0/−1) 0.21 eV below HSE06's conduction-band bottom. That study's energy at a charge of 0 isn't plain r²SCAN's, whose self-interaction tends to spread a carrier. The trapped electron's energy is taken from its orbital, as calculated in the same structure without that carrier. Not all of that study's levels are settled.", "At a charge of +1, it has 4 Te at 2.80 to 2.85 Å, where Cd had 4 Te at 2.80 to 2.85 Å. At a charge of −1, it has 1 Cu at 2.92 Å, 4 Te at 2.95 to 3.51 Å, 1 Cd at 3.07 Å and 1 Al at 3.15 Å, where Cd had 4 Te at 2.80 to 2.85 Å (of which 1 Te is now 4.28 Å away), and lies 1.8 Å off the site.", "With self-interaction taken out, the study in r²SCAN traps an electron 0.33 eV from the conduction-band bottom, at a charge of 0. Methods can differ by half an eV or more on such a carrier, even on one structure.", "These further numbers aren't settled. A state at a charge of 0 isn't counted, since a carrier is bound less than in r²SCAN with its self-interaction taken out. If it is counted, then by DD-RSH-CAM's own states, at +1, 0 and −1, the metastable (+1/0) lies 0.20 eV below the conduction-band bottom."]}, "run_times": {"this_property": ["Our DFT code, r²SCAN DFPT permittivity and Born charges with their ground state (6 atoms, 135 k-points, further k-points of its own for the field's response): 32 s on 16 vCPUs (AMD EPYC).", "Our DFT code, RPA@r²SCAN dielectric matrix at one q-point with its ground state (6 atoms, 4 k-points, 735 empty bands, 150 eV screening cutoff): 12 s on 16 vCPUs (AMD EPYC).", "Our DFT code, DD-RSH-CAM single point (6 atoms, 72 k-points): 71 s on 16 vCPUs (AMD EPYC).", "Our DFT code, DD-RSH-CAM's screened stand-in single point with band energies (6 atoms, 72 k-points, bands at 2 k-points): 2.0 min on 16 vCPUs (AMD EPYC).", "Our DFT code, r²SCAN single point, 2 runs (6 atoms): 11 s (48 k-points) and 22 s (243 k-points) on 4 vCPUs (AMD EPYC).", "Our DFT code, r²SCAN single point with band energies, 3 runs (6 atoms): from 10 s (48 k-points, bands at 5 k-points) to 23 s (48 k-points, bands at 110 k-points) on 4 vCPUs (AMD EPYC), summing to 46 s.", "Our DFT code, HSE06 single point with band energies (6 atoms, 72 k-points, bands at 1 k-point): 59 s on 16 vCPUs (AMD EPYC).", "Our DFT code, r²SCAN DFPT Γ-point phonons, permittivity and Born charges with their ground state (6 atoms, 135 k-points, further k-points of its own for the field's response): 52 s on 16 vCPUs (AMD EPYC).", "pydefect, finite-size charge corrections, 18 runs: 2 to 3 s each on 4 vCPUs, summing to 44 s.", "Its runs, timed or not, include those on the perfect crystal, and the semilocal search for the defect's structures."]}}